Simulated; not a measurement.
{"property": "XPS core-level shifts at a defect", "host": "wurtzite ZnO", "formula": "ZnO", "space_group": "P6_3mc", "defect": "Li on a site of Zn", "symbol": "Li_Zn(-1)", "charge": -1, "series": ["Core-level shifts of the host's atoms around a guest on a site of Zn in wurtzite ZnO"], "method": "Every value is calculated by DFT, and not measured, in the plane-wave PAW program VASP 6.6.1. The cell has 140 sites, on a lattice from r²SCAN in our DFT code, with one mean-value k-point, a cutoff of 410 eV, a finer grid for the density than usual and the PAW files Li_GW, O and Zn. The start is the lowest state of this charge in an earlier search of many sites, shapes and spins, in r²SCAN and HSE06. Its relaxation is in the meta-GGA r²SCAN, as a closed shell. That state's bonds, charges and core levels are used to choose at most three atoms, within 5.5 Å of the defect. On that structure, r²SCAN, the screened hybrid HSE06 and the GGA PBEsol give each one's binding energy as the difference of two total energies (ΔSCF), without and with a whole core hole. Its electron leaves the cell, the valence electrons relax, and the atoms and the other core electrons are held. The hole has no spin, and there is no spin–orbit coupling. Such an energy holds a constant of the PAW file, so only its shift is given, from a reference in the same supercell. Our own code aligns each cell with the perfect one by its far atoms' core levels, and takes out the potential of a charged defect's images, as Kumagai and Oba's point charges (Phys. Rev. B 89, 195205) in the crystal's calculated static permittivity. Bader charges are from critic2, with the smooth valence density summed in the whole density's basins, so they can differ from all-electron ones. The warm-ups start from neutral atoms' density, which in a charged cell draws a harmless warning from VASP's mixer (BRMIX).", "definitions": "A positive shift is to a higher binding energy. It's that between two peaks of one sample, with one Fermi level, in the limit of few defects. A defect that moves the Fermi level also moves all the peaks together, which isn't counted. A charged defect's own potential is counted, with no screening by free carriers or by a nearby defect of the other sign. The initial-state part is from the Kohn–Sham core level in the ground state, and the screening part is the rest, which is negative where the electrons screen the hole better than at the reference. The final state is the one that an SCF with a closed shell reached, and there are no satellites, widths or intensities. Few atoms lie beside a dilute defect, so a shift doesn't show that its peak could be seen. A small v is a vacancy.", "lab_check": "This method missed its lab check, whose mark was a mean miss of 25%. On 36 shifts of a host's atom with one or two known bonds changed, r²SCAN's mean miss was 0.63 eV, or 56% of the measured shifts' mean size (59% in HSE06 and 52% in PBEsol). Of the 34 that were measured at 0.3 eV or more, it gave 33 the right sign and 1 almost no shift, but it gave the smaller shift of Si–H in silicon the wrong sign. All are lines of O, C, Si, Ge or As, so no metal's line was checked, and none was measured at a lone defect in a bulk crystal. They are of the same bond at a surface, at an interface or in a film, where its strain, screening and charge differ. Our shift was too large in 13 of the 14 where our defect was charged (mostly O–H), and too small in 15 of the 22 where it was neutral. On 6 shifts between two forms of a guest, mostly in heavily doped or implanted samples, r²SCAN's mean miss was 2.55 eV (89%), with every sign right. Most of that miss is from two shifts in SiO₂ between forms of opposite charge, which it made about 2.5 times too large.", "known_error": "In our tests in r²SCAN, a cell about twice as large moved 35 shifts at 16 charged defects by a mean 0.02 eV (1.5% of their mean size) and at most 0.08, and 12 shifts at 6 neutral ones by a mean 0.04 eV (6%) and at most 0.15, at a deep defect in silicon. A cutoff of 600 eV with harder PAW files for the light elements moved 20 shifts by a mean 0.01 eV (0.7%). Like atoms' core levels in the perfect cells differ by up to 0.04 eV, and mostly by under 0.01, so a shift of under 0.1 eV means little. Searching 61 defects again, with three times the random moves, found a lower state at 7 of their 183 stable charges (4%).", "notes": ["Li's own line isn't given, as this defect is the reference for Li's other forms in this crystal."], "lines": [{"line": "O 1s", "atom": "O5", "which": "the O whose bonds the defect changes most, or one of several such, which is on or near a site of its own, 2.0 Å from the nearest part of the defect", "neighbours_in_r²SCAN": "3 Zn at 1.92 to 1.93 Å and 1 Li at 1.98 Å", "Bader_charge_in_r²SCAN_e": -1.29, "against": "the line of O in the perfect crystal", "shift_eV": {"r²SCAN": -0.97, "HSE06": -1.01, "PBEsol": -0.94}, "agreement_between_methods": "The three methods agree on the sign. They span 0.07 eV, or 7% of their mean size.", "parts_in_r²SCAN_eV": {"initial_state": -1.08, "screening": 0.11}, "alignment_and_images_included_in_r²SCAN_eV": -0.41, "reference_sites_in_r²SCAN": [{"neighbours": "4 Zn at 1.97 to 1.98 Å", "Bader_charge_e": -1.27}]}, {"line": "Zn 2p", "atom": "Zn8", "which": "of the Zn at and around the defect, the one with the largest initial-state shift, which is on or near a site of its own, 3.2 Å from the nearest part of the defect", "neighbours_in_r²SCAN": "4 O at 1.93 to 2.01 Å", "Bader_charge_in_r²SCAN_e": 1.27, "against": "the line of Zn in the perfect crystal", "shift_eV": {"r²SCAN": -0.51, "HSE06": -0.53, "PBEsol": -0.48}, "agreement_between_methods": "The three methods agree on the sign. They span 0.05 eV, or 10% of their mean size.", "parts_in_r²SCAN_eV": {"initial_state": -0.51, "screening": 0.0}, "alignment_and_images_included_in_r²SCAN_eV": -0.4, "reference_sites_in_r²SCAN": [{"neighbours": "4 O at 1.97 to 1.98 Å", "Bader_charge_e": 1.27}]}], "structure_in_r²SCAN": {"shape": "One Li lies on a 4-fold site of Zn, with 4 O at 1.97 to 1.98 Å.", "largest_force_eV_per_Å": 0.03, "triplet_above_the_closed_shell_at_this_structure_and_k_point_eV": 2.07, "nearest_and_most_shifted_atoms": {"columns": "atom, x, y and z (Å from the defect's middle), Bader charge (e), and initial-state shift (eV; O 1s and Zn 2p) from its own site in the perfect crystal, or for one of the defect's own atoms from its reference", "rows": ["Li1 0.000 0.000 0.000 +0.86 –", "O2 0.000 1.869 -0.628 -1.29 -1.08", "O3 1.618 -0.935 -0.631 -1.29 -1.08", "O4 -1.619 -0.936 -0.629 -1.29 -1.08", "O5 0.000 -0.001 1.979 -1.29 -1.08", "Zn6 -0.002 1.837 2.558 +1.27 -0.51", "Zn7 -1.589 -0.918 2.560 +1.27 -0.51", "Zn8 1.591 -0.917 2.560 +1.27 -0.51", "Zn9 0.000 1.843 -2.563 +1.27 -0.49", "Zn10 -1.596 -0.922 -2.563 +1.27 -0.50", "Zn11 1.596 -0.922 -2.563 +1.27 -0.49", "Zn12 1.590 2.765 -0.009 +1.27 -0.49", "Zn13 -1.592 2.764 -0.011 +1.27 -0.49", "Zn14 1.600 -2.760 -0.009 +1.27 -0.49", "Zn15 -3.191 -0.008 -0.012 +1.27 -0.50", "Zn16 -1.601 -2.761 -0.009 +1.27 -0.49", "Zn17 3.192 -0.007 -0.013 +1.27 -0.50"]}, "primitive_cell_Å": ["3.2354 0.0000 0.0000", "-1.6177 2.8020 0.0000", "0.0000 0.0000 5.2115"], "supercell_matrix": [[2, 4, -1], [1, -3, -1], [-4, -3, -1]], "nearest_image_Å": 12.4}, "run_times": ["r²SCAN relaxation in VASP, with core levels and a triplet's single point (140 atoms): 739 s on 16 vCPUs (AMD EPYC).", "r²SCAN relaxation of the perfect cell in VASP, with core levels (140 atoms): 606 s on 16 vCPUs (AMD EPYC).", "r²SCAN single point in VASP, and its Bader charges in critic2, 2 runs (140 atoms): 512 to 525 s each on 16 vCPUs (AMD EPYC).", "r²SCAN single points without a core hole and with each, in VASP, from a semilocal warm-up, 3 runs (140 atoms): 648 to 958 s each on 16 vCPUs (AMD EPYC).", "HSE06 single point without a core hole, in VASP, from a semilocal warm-up, 2 runs (140 atoms): 999 to 1,458 s each on 16 vCPUs (Intel Xeon).", "HSE06 single point with a core hole, in VASP, from a semilocal warm-up, 4 runs (140 atoms): 1,057 to 1,996 s each on 16 vCPUs (AMD EPYC, Intel Xeon).", "PBEsol single points without a core hole and with each, in VASP, from a semilocal warm-up, 3 runs (140 atoms): 501 to 560 s each on 16 vCPUs (AMD EPYC, Intel Xeon).", "PBEsol single point without a core hole, in VASP, from a semilocal warm-up (140 atoms): 241 s on 16 vCPUs (AMD EPYC)."]}